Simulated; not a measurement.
{"formula": "Th3Si2", "space_group": "P4/mbm", "property": "relaxed structure and ground state", "method": {"name": "r²SCANh", "program": "dft", "in_general": "The crystal is relaxed with density functional theory in a plane-wave PAW code, using r²SCANh, a hybrid of r²SCAN with a tenth of exact exchange, with spin. DFT starts from a learned potential's guess (PET-MAD or PET-OMat) where that lies near the starting structure, and from the starting structure too where the guess goes far. A few collinear magnetic orders are tried wherever a moment survives, and the relaxation keeps the starting symmetry unless such an order lowers it. All this is at 0 K, for perfectly ordered crystals, without zero-point energy, spin–orbit coupling, a Hubbard U or long-range dispersion forces. Here r²SCAN relaxes each crystal first and searches its magnetic orders. r²SCANh then relaxes it again on a coarser k-mesh, and its energy is corrected to the usual mesh by the change that r²SCAN shows between the two. That leaves an error of about 2 meV per atom in an insulator, and up to 20 in a metal. Where both functionals give a crystal no moments and a gap of over 0.15 eV, and r²SCAN shows that the coarser mesh displaces its structure, that is corrected in the same way."}, "notes": ["Thorium has no stable isotope, so this crystal is radioactive.", "r²SCANh began from r²SCAN's result, and ran on a coarser k-mesh. Its energy is corrected to the usual mesh by the change that r²SCAN shows between the two, which in a metal leaves it uncertain by 5 to 20 meV per atom."], "values": {"volume_Å3_per_atom": 25.74, "density_g_per_cm3": 9.7, "formation_energy_eV_per_atom": -0.73, "band_gap_eV": 0.0, "magnetic_order": "none"}, "structure": {"cell": {"a": 7.881, "c": 4.145}, "sites": [["Th", "2a", 0, 0, 0], ["Th", "4h", 0.18, 0.68, 0.5], ["Si", "4g", 0.3876, 0.8876, 0]], "relaxed_in": "r²SCANh", "starting_structure": "a calculated one from the Materials Project", "before_relaxation": {"space_group": "P4/mbm", "cell": {"a": 7.867, "c": 4.156}, "sites": [["Th", "2a", 0, 0, 0], ["Th", "4h", 0.1811, 0.6811, 0.5], ["Si", "4g", 0.3875, 0.8875, 0]]}}, "notes_on_the_results": {"notes": ["Relaxed Th₃Si₂: space group P4/mbm, 10 atoms in the primitive cell, 25.74 Å³ per atom, 9.70 g/cm³", "Neighbours: Th1 has 4 Si at 3.18 Å and 8 Th at 3.56 Å. Th2 has 6 Si (2 at 3.11 and 4 at 3.14 Å) and 11 Th (4 at 3.56 and 7 at 4.01 to 4.15 Å). Si has 1 Si at 2.50 Å and 8 Th (2 at 3.11, 4 at 3.14 and 2 at 3.18 Å).", "Formation energy: −0.730 eV per atom, from fcc Th (space group Fm-3m) and Si (space group Fd-3m).", "Magnetism: no moments. No lower state with moments came from a search in r²SCAN.", "r²SCAN had relaxed the crystal to 25.72 Å³ per atom.", "Band gap (r²SCANh): none, so it is a metal."]}, "run_times": {"this_calculation": ["The learned potential PET-MAD, first guess at the structure, which DFT may not use (10 atoms): 13 s on 4 vCPUs (AMD EPYC).", "r²SCAN single point, 10 runs (10 atoms): from 5 s (54 k-points) to 60 s (160 k-points, spin-polarised, light settings) on 4 vCPUs, summing to 2.8 min.", "r²SCAN single point, 3 runs (20 atoms, spin-polarised, light settings): from 12 s to 23 s (both of those: 96 k-points) on 16 vCPUs (AMD EPYC), summing to 52 s.", "r²SCAN relaxation (10 atoms, 160 k-points, 5 steps): 5 s on 16 vCPUs (AMD EPYC 9R45).", "r²SCANh relaxation (10 atoms, 54 k-points, 4 steps): 3.5 min on 16 vCPUs (Intel Xeon).", "Together these used 83 vCPU-minutes."]}}